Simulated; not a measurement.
{"material": "amorphous Si₃₈Al₂₇Mg₂₅Zr₁₀ oxide", "family": "silicate glasses and oxynitrides", "design": {"base": "Si", "second": "Zr", "second_percent": 10, "third": "Al", "third_percent": 27, "fourth": "Mg", "fourth_percent": 25, "nitrogen": 0}, "nominal_atomic_percent": {"Al": 10.33, "Mg": 9.56, "O": 61.76, "Si": 14.53, "Zr": 3.82}, "method": "The learned potential PET-MAD-S 1.6 cooled 6 melts of about 98 atoms (starting temperature 3700 to 4300 K) at 81 to 94 K/ps, with its pressure corrected to DFT's, to 45% of their starting temperature, and then to 300 K in a few ps. r²SCAN+rVV10 then relaxed each glass's atoms and volume at 0 K. Springs kept the hot anions from pairing. So fast a quench leaves more disorder than a real glass has, and the composition may really crystallise or unmix. VASP then calculated the cells in r²SCAN+rVV10 at one k-point, without spin. A cell counts as relaxed if no force is over 0.15 eV/Å. A learned potential proposes how the ions follow a strain or a field, and directions in which it slides are pinned. That can leave one cell's modulus a fifth too high. The moduli are Voigt's averages, an upper bound. Neighbours are counted within 1.32 times the cation's usual distance to its three nearest anions, and their means are over the cations. The mean bond length averages each kind of bond's median. The formation energy is from the elements' crystals and molecules, whose runs had their own cutoff and k-meshes, with no correction. The electrons' responses are plain r²SCAN's. The spectrum is of independent electrons on a finer mesh, with the empty bands raised by HSE06's shift. Tauc's line is fitted where α is 30,000 to 200,000 per cm, and no gap is given where it ends well below the cells' lowest transitions. The index is at 633 nm, from ε∞ in a finite field, with that spectrum's dispersion.", "check_against_measurements": {"summary": "Against measurements on dense films and bulk glasses of oxides and oxynitrides, this method's mean error, and its root-mean-square error in a change, were: density 1% low and 5% (45 cases); Young's modulus 18% low and 21% (29 cases); index 1% high and 3% (34 cases); dielectric constant κ 3% low and 37% (76 cases); Tauc gap 13% low and 23% (31 cases, and 1 with no value). Over amorphous materials of all sorts, they were 1% high and 2% for 50 bond lengths, and 1% high and 13% for 53 coordination numbers. No formation energy or thermal conductivity was compared.", "properties": {"density": {"bar": "met", "least_change_taken_as_resolved": "12%"}, "Young's modulus": {"bar": "missed, with an error in a change of 21% (23% among films), against a bar of 11% and 64% for predicting no change", "least_change_taken_as_resolved": "26%"}, "refractive index": {"bar": "missed, with an error in a change of 4.1% among films, against a bar of 3.5% and 19% for predicting no change", "least_change_taken_as_resolved": "7%"}, "dielectric constant κ": {"bar": "missed, with an error in a change of 37% (45% among films), against a bar of 15% and 90% for predicting no change", "least_change_taken_as_resolved": "57%"}, "Tauc gap": {"bar": "missed, with an error in a change of 23%, against a bar of 9% and 39% for predicting no change", "least_change_taken_as_resolved": "26%"}, "mean bond length": {"bar": "missed, with an error in a change of 2.7% among films, against a bar of 2% and 22% for predicting no change", "least_change_taken_as_resolved": "4%"}, "mean coordination number": {"bar": "missed, with an error in a change of 13% (15% among films), against a bar of 10% and 69% for predicting no change", "least_change_taken_as_resolved": "17%"}}}, "density_g_per_cm3": {"mean": 3.114, "standard_error": 0.028, "cells": 6}, "youngs_modulus_gpa": {"mean": 107.335, "standard_error": 3.801, "cells": 6}, "refractive_index": {"mean": 1.658, "standard_error": 0.007, "cells": 4}, "static_dielectric_constant": {"mean": 7.838, "standard_error": 0.166, "cells": 4}, "tauc_gap_ev": {"mean": 5.816, "standard_error": 0.147, "cells": 4}, "mean_coordination": {"mean": 4.538, "standard_error": 0.046, "cells": 6}, "mean_bond_length_angstrom": {"mean": 1.847, "standard_error": 0.007, "cells": 6}, "formation_energy_ev_per_atom": {"mean": -3.111, "standard_error": 0.006, "cells": 6}, "reuss_lower_bound_on_youngs_modulus_gpa": 99.811, "neighbours": {"Al": {"O": {"number": 4.333, "median_distance_angstrom": 1.783}}, "Mg": {"O": {"number": 4.857, "median_distance_angstrom": 2.041}}, "O": {"Al": {"number": 0.714, "median_distance_angstrom": 1.783}, "Mg": {"number": 0.747, "median_distance_angstrom": 2.041}, "Si": {"number": 0.953, "median_distance_angstrom": 1.63}, "Zr": {"number": 0.39, "median_distance_angstrom": 2.119}}, "Si": {"O": {"number": 4.035, "median_distance_angstrom": 1.63}}, "Zr": {"O": {"number": 6.174, "median_distance_angstrom": 2.119}}}, "spectrum": {"note": "Near and below the gap it includes the defect states that so fast a quench leaves.", "photon_energy_ev": [4.8, 5.3, 5.8, 6.3, 6.8, 7.3, 7.8, 8.3, 8.8], "epsilon_2": [0.001, 0.002, 0.022, 0.137, 0.346, 0.812, 1.188, 1.337, 1.49]}, "notes_on_the_results": {"remarks": ["HSE06's highest filled and lowest empty levels at Γ, which may be a defect's, lie 5.69, 5.18, 4.89, 5.42 eV apart in the cells. It puts the six levels on each side of the gap 1.23 eV further apart, on average, than r²SCAN does.", "Tauc's line is fitted to the cells' mean r²SCAN spectrum of independent electrons, raised by that much, where α is 30,000 to 200,000 cm⁻¹. α first reaches 10,000 cm⁻¹ at 6.05 eV and 100,000 cm⁻¹ at 7.05 eV.", "The cells' own indices are 1.665, 1.672, 1.657, 1.640, and those cells' mean density is 3.084 g/cm³."]}, "run_times": ["melt and quench on the learned potential PET-MAD-S 1.6 (with VASP's single points, to correct its pressure), 6 runs (97 to 102 atoms): 3,013 to 6,127 s each on 4 vCPUs (AMD EPYC, Intel Xeon).", "r²SCAN+rVV10 relaxation in VASP, 6 runs (97 to 102 atoms): 266 to 375 s each on 16 vCPUs (AMD EPYC, Intel Xeon).", "r²SCAN response to a field in VASP, 4 runs (97 to 102 atoms): 890 to 1,208 s each on 16 vCPUs (AMD EPYC, Intel Xeon).", "r²SCAN+rVV10 force constants in VASP, 4 runs (97 to 102 atoms): 561 to 685 s each on 16 vCPUs (AMD EPYC).", "r²SCAN+rVV10 elastic constants in VASP, 6 runs (97 to 102 atoms): 545 to 1,034 s each on 16 vCPUs (AMD EPYC, Intel Xeon).", "HSE06 levels in VASP, 4 runs (97 to 102 atoms): 90 to 153 s each on 16 vCPUs (AMD EPYC, Intel Xeon).", "r²SCAN optical spectrum in VASP, 4 runs (97 to 102 atoms): 332 to 514 s each on 16 vCPUs (AMD EPYC, Intel Xeon)."]}